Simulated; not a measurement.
{"material": "LaGa₀.₇₅In₀.₂₅O₃/K₀.₅Ag₀.₅NbO₃ on LaGa₀.₇₅In₀.₂₅O₃(001)", "family": "junctions of perovskite oxides", "design": {"substrate": "LaGa0.75In0.25O3", "face": "001", "first": "LaGa0.75In0.25O3", "second": "K0.5Ag0.5NbO3"}, "junction": "LaGa₀.₇₅In₀.₂₅O₃/K₀.₅Ag₀.₅NbO₃ on LaGa₀.₇₅In₀.₂₅O₃(001)", "structure": "perovskite", "substrate": "LaGa₀.₇₅In₀.₂₅O₃", "face": "(001)", "method": {"program": "dft", "version": "0.2.0 for most permittivities and relaxations of superlattices", "settings": "PAW at 520 eV. Each layer is relaxed in r²SCAN as a strained bulk crystal. Its band edges are those of a dielectric-dependent hybrid, which is PBE0 with its share of exact exchange set once to the inverse of the layer's electronic permittivity in r²SCAN. r²SCAN adds the shifts from a finer k-mesh and from spin–orbit coupling. The potentials at the atoms of an r²SCAN superlattice line up the two layers, whose middles are held while the interfaces relax, and the barriers are the mean of its two interfaces'."}, "check_against_measurements": {"summary": "The barrier for holes was compared with five measured junctions (Schafranek et al., 2011; Treske et al., 2015; Baniecki et al., 2017; Kim et al., 2019; Hoffmann et al., 2026), which are too few for a verdict. Two of the five are photoemission values that their authors think 0.3 and 0.4 eV too small, and two more junctions were left out since laboratories disagree. Its mean error was 0.58 eV in a value, more than the measured values' mean size of 0.34 eV, and 0.43 eV in a change between two junctions, which beats predicting no change (0.73 eV) only through one of the five. Two barriers calculated as 1.1 eV were measured as 0.16 and 0.30 eV, and one calculated as −0.54 eV as 0.15 eV. HSE06, which hadn't been chosen beforehand, did better on the same five, with 0.37 eV in a value and 0.16 eV in a change. The barrier for electrons did worse than predicting no change, with a mean error of 1.2 eV on six junctions, whose values were derived from valence offsets and gaps, or from tunnelling fits that their authors call underestimates (Kim et al., 2017 and 2019; Cho et al., 2021). Alloys and the gaps are unchecked.", "properties": {"barrier for holes": {"bar": "missed, with too few cases, an error in a change of 0.43 eV, against a bar of 0.35 and 0.73 for predicting no change, and an error in a value of 0.58 eV, against a bar of 0.17", "least_change_taken_as_resolved": "0.75 eV"}}, "failed": {"barrier for electrons": "an error in a change of 0.83 eV, against a bar of 0.13 and 0.27 for predicting no change"}}, "warnings": "An alloy is one small ordered cell, the interfaces are undoped, and the atoms don't vibrate. Whether a layer could be grown, or would relax its strain, separate or take another structure, is untested. Each bulk layer keeps a centre of inversion, so a ferroelectric is calculated unpolarised. The superlattice's free planes can polarise. In five junctions with a titanate, barring their moves in the plane changed the r²SCAN line-up by up to 0.05 eV. Relaxed in the DFT code's r²SCAN, eleven alloys' lattice constants lay from 0.1% below to 0.8% above the interpolated ones, so an alloy's strains can be out by that much. Two B cations in equal amounts are in rock-salt order, whose gap may be far from a random alloy's. The layers share an AO plane at one interface and a BO₂ plane at the other, and the barriers are the mean of the two. Those planes leave no charge even where the cations' valences differ, so any electron gas is left out.", "definitions": "The barrier for electrons is the second layer's conduction edge less the first's, and that for holes is the first's valence edge less the second's. Of the four methods, the last is the result, and the only one that the check against measurements speaks of. The substrate only sets the lattice in the plane. Strain is positive under tension, against a lattice that in an alloy is interpolated linearly between calculated ones.", "barriers_from_the_first_layer_into_the_second_eV": {"r²SCAN": {"electrons": -2.221, "holes": -0.068}, "HSE06": {"electrons": -2.267, "holes": -0.063}, "dielectric-dependent hybrid": {"electrons": -2.358, "holes": -0.399}, "that hybrid with spin–orbit coupling": {"electrons": -2.368, "holes": -0.439}}, "calculated_alignment": "straddling (type I)", "layers": [{"material": "LaGa₀.₇₅In₀.₂₅O₃", "is_an_ordered_model_of_an_alloy": true, "strains_along_the_cell_vectors_in_the_plane_percent": [0.0, 0.0], "principal_strains_in_the_plane_percent": [0.0, 0.0], "strain_along_the_growth_percent": 0.39, "mean_bonds_A": {"In–O": 2.128, "Ga–O": 1.998}, "mean_B_O_B_angles_degrees": {"in the plane": 154.4, "across the plane": 154.1}, "electronic_permittivity_r2scan": 4.59, "share_of_exact_exchange": 0.218, "orbitals_of_the_edges_r2scan": {"valence": {"O 2p": 0.927, "In 4d": 0.006, "La 5p": 0.015, "La 5d": 0.034, "La 4f": 0.011}, "conduction": {"O 2s": 0.26, "O 2p": 0.13, "In 5s": 0.139, "Ga 4s": 0.307, "La 5s": 0.018, "La 6s": 0.124, "La 5d": 0.011, "La 4f": 0.011}}, "gap_eV": {"r²SCAN": 4.161, "HSE06": 5.105, "dielectric-dependent hybrid": 5.525, "that hybrid with spin–orbit coupling": 5.526}, "structure_before_relaxing_A": {"symbols": ["O", "O", "O", "O", "O", "O", "O", "O", "O", "O", "O", "O", "In", "Ga", "Ga", "Ga", "La", "La", "La", "La"], "cell": [[5.591, 0.0, 0.0], [0.0, 5.591, 0.0], [0.0, 0.0, 7.907]], "positions": [[1.257975, 1.537525, -0.197672], [4.053475, 1.257975, 0.197672], [1.537525, 4.333025, -0.197672], [4.333025, 4.053475, 0.197672], [0.279555, 0.0, 1.97675], [2.515945, 2.7955, 1.97675], [1.257975, 1.537525, 4.151172], [4.053475, 1.257975, 3.755828], [1.537525, 4.333025, 4.151172], [4.333025, 4.053475, 3.755828], [-0.279555, 0.0, 5.93025], [3.075055, 2.7955, 5.93025], [0.0, 0.0, 0.0], [2.7955, 2.7955, 0.0], [0.0, 0.0, 3.9535], [2.7955, 2.7955, 3.9535], [2.7955, 0.0, 1.97675], [0.0, 2.7955, 1.97675], [2.7955, 0.0, 5.93025], [0.0, 2.7955, 5.93025]]}, "structure_after_relaxing_A": {"symbols": ["O", "O", "O", "O", "O", "O", "O", "O", "O", "O", "O", "O", "In", "Ga", "Ga", "Ga", "La", "La", "La", "La"], "cell": [[5.591, 0.0, 0.0], [0.0, 5.591, 0.0], [-0.026604, -0.008804, 7.938065]], "positions": [[1.184883, 1.702282, 7.584778], [3.866438, 1.194127, 0.343561], [1.697958, 4.388069, 7.594505], [4.379513, 3.879914, 0.353287], [0.433537, 0.086487, 2.087137], [2.336102, 2.88994, 2.018331], [1.238715, 1.550144, 4.303894], [4.028955, 1.245982, 3.639961], [1.535441, 4.336214, 4.298104], [4.325681, 4.032052, 3.634172], [5.13086, -0.095291, 5.850928], [3.228294, 2.692256, 5.919734], [-0.0, 0.0, 0.0], [2.7955, 2.7955, -0.0], [-0.013302, -0.004402, 3.969033], [2.782198, 2.791098, 3.969033], [2.827588, -0.195382, 2.030485], [-0.048809, 2.626176, 2.042172], [2.736809, 0.186578, 5.90758], [0.022205, 2.95602, 5.895894]]}}, {"material": "K₀.₅Ag₀.₅NbO₃", "is_an_ordered_model_of_an_alloy": true, "strains_along_the_cell_vectors_in_the_plane_percent": [-0.21, -0.21], "principal_strains_in_the_plane_percent": [-0.21, -0.21], "strain_along_the_growth_percent": 0.52, "mean_bonds_A": {"Nb–O": 1.987}, "mean_B_O_B_angles_degrees": {"in the plane": 172.0, "across the plane": 171.9}, "electronic_permittivity_r2scan": 6.23, "share_of_exact_exchange": 0.16, "orbitals_of_the_edges_r2scan": {"valence": {"O 2p": 0.482, "Ag 4d": 0.517}, "conduction": {"Nb 4d": 1.0}}, "gap_eV": {"r²SCAN": 1.872, "HSE06": 2.775, "dielectric-dependent hybrid": 2.768, "that hybrid with spin–orbit coupling": 2.718}, "structure_before_relaxing_A": {"symbols": ["O", "O", "O", "O", "O", "O", "O", "O", "O", "O", "O", "O", "Nb", "Nb", "Nb", "Nb", "K", "Ag", "K", "Ag"], "cell": [[5.591, 0.0, 0.0], [0.0, 5.591, 0.0], [0.0, 0.0, 7.9342]], "positions": [[1.257975, 1.537525, -0.198351], [4.053475, 1.257975, 0.198351], [1.537525, 4.333025, -0.198351], [4.333025, 4.053475, 0.198351], [0.279556, 0.0, 1.98355], [2.515944, 2.7955, 1.98355], [1.257975, 1.537525, 4.165451], [4.053475, 1.257975, 3.768749], [1.537525, 4.333025, 4.165451], [4.333025, 4.053475, 3.768749], [-0.279556, 0.0, 5.95065], [3.075056, 2.7955, 5.95065], [0.0, 0.0, 0.0], [2.7955, 2.7955, 0.0], [0.0, 0.0, 3.9671], [2.7955, 2.7955, 3.9671], [2.7955, 0.0, 1.98355], [0.0, 2.7955, 1.98355], [2.7955, 0.0, 5.95065], [0.0, 2.7955, 5.95065]]}, "structure_after_relaxing_A": {"symbols": ["O", "O", "O", "O", "O", "O", "O", "O", "O", "O", "O", "O", "Nb", "Nb", "Nb", "Nb", "K", "Ag", "K", "Ag"], "cell": [[5.591, 0.0, 0.0], [0.0, 5.591, 0.0], [0.0, 0.0, 7.964862]], "positions": [[1.325741, 1.469767, 7.822527], [4.121187, 1.325708, 0.00154], [1.469813, 4.265292, 7.963322], [4.265259, 4.121233, 0.142335], [0.077405, 0.117967, 1.991215], [2.674921, 2.720027, 1.991215], [1.325741, 1.469767, 4.124766], [4.121187, 1.325708, 3.980891], [1.469813, 4.265292, 3.983971], [4.265259, 4.121233, 3.840096], [5.513595, -0.117967, 5.973646], [2.916079, 2.870973, 5.973646], [-0.0, -0.0, -0.0], [2.7955, 2.7955, -0.0], [-0.0, -0.0, 3.982431], [2.7955, 2.7955, 3.982431], [2.80464, -0.009437, 1.991215], [0.006657, 2.788577, 1.991215], [2.78636, 0.009437, 5.973646], [-0.006657, 2.802423, 5.973646]]}}], "superlattice": {"thicknesses_A": {"K₀.₅Ag₀.₅NbO₃": 21.9, "LaGa₀.₇₅In₀.₂₅O₃": 25.8}, "atoms_held": [1, 3, 6, 8, 11, 14, 17, 20, 23, 26, 29, 31, 34, 36, 39, 42, 45, 48, 51, 53, 56, 59, 63, 66, 70, 73, 76, 79, 82, 85, 89, 92, 95, 98, 102, 105, 108, 111, 115, 118], "structure_before_relaxing_A": {"symbols": ["O", "O", "O", "O", "O", "O", "O", "O", "O", "O", "O", "O", "O", "O", "O", "O", "O", "O", "O", "O", "O", "O", "O", "O", "O", "O", "O", "O", "O", "O", "O", "O", "O", "Nb", "Nb", "Nb", "Nb", "Nb", "Nb", "Nb", "Nb", "Nb", "Nb", "Nb", "K", "K", "K", "Ag", "Ag", "Ag", "K", "K", "Ag", "Ag", "Ag", "O", "O", "O", "O", "O", "O", "O", "O", "O", "O", "O", "O", "O", "O", "O", "O", "O", "O", "O", "O", "O", "O", "O", "O", "O", "O", "O", "O", "O", "O", "O", "O", "O", "O", "O", "O", "O", "O", "O", "In", "In", "In", "Ga", "Ga", "Ga", "Ga", "Ga", "Ga", "Ga", "Ga", "Ga", "Ga", "La", "La", "La", "La", "La", "La", "La", "La", "La", "La", "La", "La", "La"], "cell": [[5.591, 0.0, 0.0], [0.0, 5.591, 0.0], [-0.086463, -0.028613, 47.702082]], "positions": [[1.239278, 1.441154, 47.559747], [1.325741, 1.469767, 7.822527], [1.325741, 1.469767, 15.787389], [4.121187, 1.325708, 7.966402], [4.121187, 1.325708, 15.931264], [1.38335, 4.236679, 47.700542], [1.469813, 4.265292, 7.963322], [1.469813, 4.265292, 15.928184], [4.265259, 4.121233, 8.107197], [4.265259, 4.121233, 16.072059], [0.077405, 0.117967, 1.991215], [0.077405, 0.117967, 9.956077], [0.077405, 0.117967, 17.920939], [2.674921, 2.720027, 1.991215], [2.674921, 2.720027, 9.956077], [2.674921, 2.720027, 17.920939], [1.325741, 1.469767, 4.124766], [1.325741, 1.469767, 12.089628], [1.325741, 1.469767, 20.05449], [4.121187, 1.325708, 3.980891], [4.121187, 1.325708, 11.945753], [4.121187, 1.325708, 19.910615], [1.469813, 4.265292, 3.983971], [1.469813, 4.265292, 11.948833], [1.469813, 4.265292, 19.913695], [4.265259, 4.121233, 3.840096], [4.265259, 4.121233, 11.804958], [4.265259, 4.121233, 19.76982], [5.513595, 5.473033, 5.973646], [5.513595, 5.473033, 13.938508], [2.916079, 2.870973, 5.973646], [2.916079, 2.870973, 13.938508], [2.916079, 2.870973, 21.90337], [0.0, 0.0, 0.0], [0.0, 0.0, 7.964862], [0.0, 0.0, 15.929724], [2.7955, 2.7955, 7.964862], [2.7955, 2.7955, 15.929724], [0.0, 0.0, 3.982431], [0.0, 0.0, 11.947293], [0.0, 0.0, 19.912155], [2.7955, 2.7955, 3.982431], [2.7955, 2.7955, 11.947293], [2.7955, 2.7955, 19.912155], [2.80464, 5.581563, 1.991215], [2.80464, 5.581563, 9.956077], [2.80464, -0.009437, 17.920939], [0.006657, 2.788577, 1.991215], [0.006657, 2.788577, 9.956077], [0.006657, 2.788577, 17.920939], [2.78636, 0.009437, 5.973646], [2.78636, 0.009437, 13.938508], [-0.006657, 2.802423, 5.973646], [-0.006657, 2.802423, 13.938508], [-0.006657, 2.802423, 21.90337], [1.204836, 1.708885, 23.5346], [1.178232, 1.700081, 31.472665], [1.151628, 1.691277, 39.41073], [3.859787, 1.191926, 24.231448], [3.833183, 1.183122, 32.169513], [3.806579, 1.174318, 40.107578], [3.866438, 1.194127, 0.343561], [1.717911, 4.394672, 23.544327], [1.691307, 4.385868, 31.482392], [1.664703, 4.377064, 39.420457], [4.372862, 3.877713, 24.241174], [4.346258, 3.868909, 32.179239], [4.319654, 3.860105, 40.117304], [4.379513, 3.879914, 0.353287], [0.426886, 0.084286, 25.975024], [0.400282, 0.075482, 33.913089], [0.373678, 0.066678, 41.851154], [2.329451, 2.887739, 25.906218], [2.302847, 2.878935, 33.844283], [2.276243, 2.870131, 41.782348], [1.232064, 1.547943, 28.191781], [1.20546, 1.539139, 36.129846], [1.178856, 1.530335, 44.067911], [4.022304, 1.243781, 27.527848], [3.9957, 1.234977, 35.465913], [3.969096, 1.226173, 43.403978], [1.52879, 4.334013, 28.185991], [1.502186, 4.325209, 36.124056], [1.475582, 4.316405, 44.062121], [4.31903, 4.029851, 27.522059], [4.292426, 4.021047, 35.460124], [4.265822, 4.012243, 43.398189], [5.150813, 5.502312, 21.80075], [5.124209, 5.493508, 29.738815], [5.097605, 5.484704, 37.67688], [5.071001, 5.4759, 45.614945], [3.221643, 2.690055, 29.807621], [3.195039, 2.681251, 37.745686], [3.168435, 2.672447, 45.683751], [-0.006651, -0.002201, 23.887887], [-0.033255, -0.011005, 31.825952], [-0.059859, -0.019809, 39.764017], [2.788849, 2.793299, 23.887887], [2.762245, 2.784495, 31.825952], [2.735641, 2.775691, 39.764017], [2.7955, 2.7955, -0.0], [-0.019953, -0.006603, 27.85692], [-0.046557, -0.015407, 35.794985], [-0.073161, -0.024211, 43.73305], [2.775547, 2.788897, 27.85692], [2.748943, 2.780093, 35.794985], [2.722339, 2.771289, 43.73305], [2.820937, 5.393417, 25.918372], [2.794333, 5.384613, 33.856437], [2.767729, 5.375809, 41.794502], [5.53554, 2.623975, 25.930059], [5.508936, 2.615171, 33.868124], [5.482332, 2.606367, 41.806189], [2.756762, 0.193181, 21.857402], [2.730158, 0.184377, 29.795467], [2.703554, 0.175573, 37.733532], [2.67695, 0.166769, 45.671597], [0.015554, 2.953819, 29.783781], [-0.01105, 2.945015, 37.721846], [-0.037654, 2.936211, 45.659911]]}, "structure_after_relaxing_A": {"symbols": ["O", "O", "O", "O", "O", "O", "O", "O", "O", "O", "O", "O", "O", "O", "O", "O", "O", "O", "O", "O", "O", "O", "O", "O", "O", "O", "O", "O", "O", "O", "O", "O", "O", "Nb", "Nb", "Nb", "Nb", "Nb", "Nb", "Nb", "Nb", "Nb", "Nb", "Nb", "K", "K", "K", "Ag", "Ag", "Ag", "K", "K", "Ag", "Ag", "Ag", "O", "O", "O", "O", "O", "O", "O", "O", "O", "O", "O", "O", "O", "O", "O", "O", "O", "O", "O", "O", "O", "O", "O", "O", "O", "O", "O", "O", "O", "O", "O", "O", "O", "O", "O", "O", "O", "O", "O", "In", "In", "In", "Ga", "Ga", "Ga", "Ga", "Ga", "Ga", "Ga", "Ga", "Ga", "Ga", "La", "La", "La", "La", "La", "La", "La", "La", "La", "La", "La", "La", "La"], "cell": [[5.591, 0.0, 0.0], [0.0, 5.591, 0.0], [-0.086463, -0.028613, 47.702082]], "positions": [[1.275985, 1.404157, 47.314469], [1.325741, 1.469767, 7.822527], [1.272912, 1.507937, 15.727243], [4.121187, 1.325708, 7.966402], [4.076093, 1.310632, 15.950337], [1.400975, 4.253571, 47.373642], [1.469813, 4.265292, 7.963322], [1.448261, 4.287278, 15.913776], [4.265259, 4.121233, 8.107197], [4.242492, 4.132311, 16.095541], [0.164264, 0.161014, 1.969351], [0.077405, 0.117967, 9.956077], [0.139384, 0.174417, 17.916814], [2.560979, 2.74216, 1.963478], [2.674921, 2.720027, 9.956077], [2.548515, 2.709641, 17.905193], [1.262828, 1.5424, 4.161332], [1.325741, 1.469767, 12.089628], [1.311307, 1.479715, 20.209512], [4.091281, 1.337161, 3.903204], [4.121187, 1.325708, 11.945753], [3.99587, 1.166939, 19.872949], [1.503037, 4.351667, 3.986689], [1.469813, 4.265292, 11.948833], [1.665587, 4.404295, 20.065893], [4.282138, 4.143224, 3.786492], [4.265259, 4.121233, 11.804958], [4.427908, 3.977322, 19.530891], [5.487163, 5.487841, 5.96577], [5.513595, 5.473033, 13.938508], [2.932339, 2.870765, 5.973294], [2.916079, 2.870973, 13.938508], [3.17269, 2.856181, 21.812475], [-0.0207, 0.021471, 0.087568], [0.0, 0.0, 7.964862], [0.104767, 0.020769, 15.896786], [2.7955, 2.7955, 7.964862], [2.904249, 2.794582, 15.94713], [0.005532, -0.103921, 4.02625], [0.0, 0.0, 11.947293], [0.00365, 0.126173, 19.878601], [2.759792, 2.695442, 3.886661], [2.7955, 2.7955, 11.947293], [2.895561, 2.940481, 19.916999], [2.818285, 5.539517, 1.929874], [2.80464, 5.581563, 9.956077], [2.826866, 0.001482, 17.876325], [-0.004236, 2.780836, 1.935404], [0.006657, 2.788577, 9.956077], [0.11299, 2.821229, 17.876517], [2.785433, 0.000816, 5.973326], [2.78636, 0.009437, 13.938508], [-0.070838, 2.750607, 5.971789], [-0.006657, 2.802423, 13.938508], [-0.013078, 2.892638, 22.112235], [1.285656, 1.663394, 23.524113], [1.178232, 1.700081, 31.472665], [1.147959, 1.692685, 39.417413], [3.886951, 1.203115, 24.153421], [3.833183, 1.183122, 32.169513], [3.800233, 1.167227, 40.128138], [4.150229, 1.321525, -0.033618], [1.814971, 4.472514, 23.722421], [1.691307, 4.385868, 31.482392], [1.672016, 4.38081, 39.443485], [4.312382, 3.942817, 24.396777], [4.346258, 3.868909, 32.179239], [4.320495, 3.852864, 40.147097], [4.341413, 4.088543, 0.132915], [0.415045, 0.112454, 25.985293], [0.400282, 0.075482, 33.913089], [0.355947, 0.077187, 41.871318], [2.333868, 2.814536, 25.942587], [2.302847, 2.878935, 33.844283], [2.278899, 2.849966, 41.809517], [1.252144, 1.533981, 28.222118], [1.20546, 1.539139, 36.129846], [1.165504, 1.512834, 44.102808], [4.048082, 1.257944, 27.562092], [3.9957, 1.234977, 35.465913], [3.95009, 1.199468, 43.500733], [1.534936, 4.328036, 28.177147], [1.502186, 4.325209, 36.124056], [1.458413, 4.307292, 44.050842], [4.321234, 4.030031, 27.542576], [4.292426, 4.021047, 35.460124], [4.262274, 4.004017, 43.451796], [5.229285, 5.342235, 21.762767], [5.130718, 5.483667, 29.746456], [5.097605, 5.484704, 37.67688], [5.160089, 5.457203, 45.693681], [3.223847, 2.694872, 29.824593], [3.195039, 2.681251, 37.745686], [3.085193, 2.78593, 45.700026], [0.010702, -0.048079, 23.880843], [-0.033255, -0.011005, 31.825952], [-0.06245, -0.02185, 39.774854], [2.777336, 2.822246, 23.978883], [2.762245, 2.784495, 31.825952], [2.735145, 2.770258, 39.775281], [2.80642, 2.81082, 0.006846], [-0.012082, -0.006411, 27.865267], [-0.046557, -0.015407, 35.794985], [-0.064813, -0.047172, 43.770103], [2.785376, 2.784315, 27.879838], [2.748943, 2.780093, 35.794985], [2.691732, 2.755518, 43.766057], [2.828649, 5.411465, 25.952234], [2.794333, 5.384613, 33.856437], [2.762778, 5.365392, 41.816749], [5.540974, 2.620124, 25.940262], [5.508936, 2.615171, 33.868124], [5.476024, 2.598789, 41.847085], [2.76999, 0.247818, 22.053233], [2.736131, 0.178347, 29.803104], [2.703554, 0.175573, 37.733532], [2.698741, 0.070933, 45.679457], [0.016148, 2.949624, 29.782024], [-0.01105, 2.945015, 37.721846], [-0.081284, 2.864416, 45.734493]]}}, "run_times": ["r²SCAN relaxation of a strained layer in the DFT code, 4 runs (20 atoms): 54 to 76 s each on 16 vCPUs (Intel Xeon).", "r²SCAN bands and permittivity of a strained layer in the DFT code, 2 runs (20 atoms): 141 to 207 s each on 16 vCPUs (Intel Xeon).", "r²SCAN, HSE06, dielectric-dependent hybrid and spin–orbit levels of a strained layer in the DFT code, 2 runs (20 atoms): 184 to 358 s each on 16 vCPUs (Intel Xeon).", "r²SCAN relaxation of the superlattice (120 atoms): 500 s on 16 vCPUs (Intel Xeon)."]}